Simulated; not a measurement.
{"material": "amorphous Nb₀.₇Tm₀.₃O₂.₂ on Si", "family": "amorphous insulators on silicon, germanium and other cubic channels", "design": {"channel": "Si", "host": "Nb", "guest": "Tm", "share": 0.3, "nitrogen": 0}, "what": "one periodic stack of amorphous Nb₀.₇Tm₀.₃O₂.₂ and Si(001), with two interfaces", "formula": "Nb24Tm10O91Si88", "method": "A stack is periodic, with two abrupt interfaces on Si(001), and has no native oxide, interlayer, hydrogen or fixed charge. The insulator has just enough extra anions to take the electrons of the faces' cut bonds. The insulator was melted and quenched between the faces by the learned potential PET-MAD, with every mass set to 25 u, under restraints that keep the channel whole, its back bonds free of anions, the anions apart and the film unpolarised. Then r²SCAN relaxed it for up to about eight steps at one k-point, with the channel's inner planes held, and lined up the two sides by the potentials at their atoms. The insulator's edges are medians over 6 cells of the glass alone, which PET-MAD quenched and r²SCAN relaxed. They are from PBE0 with 1/ε∞ of exact exchange, in one snapshot of PET-MAD's zero-point and 300 K vibrations. The channel's edges are HSE06's at r²SCAN's lattice, with the valence edge raised as spin–orbit coupling raises r²SCAN's. The code is our DFT code, but for the channel's lattice and spin–orbit shift and the glass's ε∞, which are VASP's.", "check_against_measurements": {"summary": "This method failed its check, against internal photoemission from one group on 12 channels and photoemission from seven groups on silicon. Between channels, a change in the insulator's conduction edge over the channel's valence edge was 0.68 eV off (root mean square), where 0.5 was allowed and predicting no change gives 0.70. A change of insulator was 0.69 eV off for electrons, against 0.64, and 0.87 for holes, against 0.92. Without silica, both were about twice as far off as predicting no change. Against internal photoemission, the conduction edges of insulators other than silica lay 0.5 eV too low on silicon, on average, and 0.5 eV too high on germanium. Barriers for holes were 0.7 eV too high on average, and Al₂O₃'s and HfO₂'s on silicon 0.9 to 2.3 eV too high. Nine of the alloy channels weren't compared, SiGe among them. The channel's gap, which the barrier for electrons subtracts, is unchecked, as are the density, the permittivity and the bonds.", "properties": {}}, "known_limit": "Where our DFT code holds a lanthanide's 4f shell in the core, it uses pslibrary's PAW files with an added f projector. That projector was set by agreement with VASP, so a repeat in VASP isn't wholly independent.", "caveats": ["The potential feels no long-range field, and it sets where the ions near the interface end up, and so the interface's dipole. Melting eight pairs again in r²SCAN moved their mean barriers by up to 0.7 eV, and the standard errors leave that out.", "A stack has a gap if r²SCAN gives it over 0.3 eV at its one k-point. The others are averaged in, and the mean is unsound if they are the majority.", "The learned potential treated Tm as Lu. DFT has Tm with its 4f shell in the core, so the edges leave out any 4f levels.", "By our own rule, a cell is partly crystallised if its cations' strongest Bragg peak is over half a perfect crystal's. Glassy ones have 0.15 to 0.4 of it, and some lie between.", "The hybrid's gaps of these glasses can miss those of real films by about 2 eV either way. Silica's is 9.9 eV against a measured 8.9 (Afanas'ev and Stesmans, 2000)."], "this_stack": {"electron_barrier_ev": null, "hole_barrier_ev": null, "r2scan_gap_at_one_k_point_ev": 0.258}, "mean_of_all_stacks": {"electron_barrier_ev": null, "hole_barrier_ev": null, "percent_with_a_gap": 40.0}, "partly_crystallised": false, "strongest_bragg_peak_of_the_cations": 0.265, "mean_atom_of_the_channel_faces": {"bonds_to_insulator_anions": 2.0, "bonds_to_insulator_cations": 0.0, "bonds_along_the_face": 0.0, "share_with_under_four_bonds": 0.0}, "largest_force_left_ev_angstrom": 0.406, "quench_ps": 14.4, "structure_from_learned_potential": {"lattice_angstrom": [[10.88, 0.0, 0.0], [0.0, 10.88, 0.0], [0.0, 0.0, 32.195]], "sites_fractional": [["Si", 0.001, 0.9761, 0.421], ["Si", 0.2781, 0.2722, 0.4246], ["Si", 0.9993, 0.523, 0.4215], ["Si", 0.2299, 0.7077, 0.4249], ["Si", 0.5043, 0.0163, 0.4246], ["Si", 0.7142, 0.2211, 0.426], ["Si", 0.4913, 0.4699, 0.4219], ["Si", 0.7827, 0.7821, 0.4238], ["Si", 0.1206, 0.3739, 0.3845], ["Si", 0.3748, 0.1277, 0.3798], ["Si", 0.1355, 0.863, 0.38], ["Si", 0.3806, 0.6174, 0.3824], ["Si", 0.6261, 0.364, 0.3785], ["Si", 0.8776, 0.1248, 0.3858], ["Si", 0.623, 0.8769, 0.3841], ["Si", 0.8696, 0.6323, 0.3782], ["Si", 0.9987, 0.2494, 0.3406], ["Si", 0.2506, 0.9994, 0.3386], ["Si", 0.0013, 0.7504, 0.3369], ["Si", 0.2482, 0.4966, 0.3396], ["Si", 0.4979, 0.2476, 0.3362], ["Si", 0.7506, 0.0012, 0.3404], ["Si", 0.5013, 0.7495, 0.3403], ["Si", 0.7479, 0.499, 0.3383], ["Si", 0.125, 0.125, 0.2957], ["Si", 0.375, 0.375, 0.2957], ["Si", 0.125, 0.625, 0.2957], ["Si", 0.375, 0.875, 0.2957], ["Si", 0.625, 0.125, 0.2957], ["Si", 0.875, 0.375, 0.2957], ["Si", 0.625, 0.625, 0.2957], ["Si", 0.875, 0.875, 0.2957], ["Si", 0.0, 0.0, 0.2534], ["Si", 0.25, 0.25, 0.2534], ["Si", 0.0, 0.5, 0.2534], ["Si", 0.25, 0.75, 0.2534], ["Si", 0.5, 0.0, 0.2534], ["Si", 0.75, 0.25, 0.2534], ["Si", 0.5, 0.5, 0.2534], ["Si", 0.75, 0.75, 0.2534], ["Si", 0.125, 0.375, 0.2112], ["Si", 0.375, 0.125, 0.2112], ["Si", 0.125, 0.875, 0.2112], ["Si", 0.375, 0.625, 0.2112], ["Si", 0.625, 0.375, 0.2112], ["Si", 0.875, 0.125, 0.2112], ["Si", 0.625, 0.875, 0.2112], ["Si", 0.875, 0.625, 0.2112], ["Si", 0.0, 0.25, 0.169], ["Si", 0.25, 0.0, 0.169], ["Si", 0.0, 0.75, 0.169], ["Si", 0.25, 0.5, 0.169], ["Si", 0.5, 0.25, 0.169], ["Si", 0.75, 0.0, 0.169], ["Si", 0.5, 0.75, 0.169], ["Si", 0.75, 0.5, 0.169], ["Si", 0.125, 0.125, 0.1267], ["Si", 0.375, 0.375, 0.1267], ["Si", 0.125, 0.625, 0.1267], ["Si", 0.375, 0.875, 0.1267], ["Si", 0.625, 0.125, 0.1267], ["Si", 0.875, 0.375, 0.1267], ["Si", 0.625, 0.625, 0.1267], ["Si", 0.875, 0.875, 0.1267], ["Si", 0.9969, 0.0066, 0.0845], ["Si", 0.2484, 0.2505, 0.0842], ["Si", 0.0, 0.5003, 0.0837], ["Si", 0.2475, 0.7542, 0.0825], ["Si", 0.4957, 0.0028, 0.0832], ["Si", 0.75, 0.251, 0.0829], ["Si", 0.4964, 0.5033, 0.085], ["Si", 0.7458, 0.7524, 0.0867], ["Si", 0.1282, 0.3777, 0.0409], ["Si", 0.3681, 0.1261, 0.04], ["Si", 0.1224, 0.8883, 0.0416], ["Si", 0.3754, 0.6279, 0.041], ["Si", 0.6213, 0.379, 0.0431], ["Si", 0.8768, 0.1293, 0.0388], ["Si", 0.6199, 0.8707, 0.0436], ["Si", 0.8692, 0.6289, 0.0454], ["Si", 0.0283, 0.236, 0.9969], ["Si", 0.2318, 0.0184, 0.9932], ["Si", 0.9679, 0.781, 0.0064], ["Si", 0.2698, 0.4867, 0.9982], ["Si", 0.473, 0.2785, 0.0016], ["Si", 0.7605, 0.9775, 0.0029], ["Si", 0.5231, 0.7266, 0.9979], ["Si", 0.7319, 0.5206, 0.0023], ["Tm", 0.3157, 0.3868, 0.5499], ["O", 0.1048, 0.9042, 0.7793], ["O", 0.9351, 0.8165, 0.7215], ["O", 0.7426, 0.1503, 0.6023], ["Tm", 0.7469, 0.8025, 0.6301], ["O", 0.7153, 0.6215, 0.6541], ["O", 0.3356, 0.1091, 0.7161], ["O", 0.3445, 0.3217, 0.6912], ["O", 0.722, 0.7115, 0.8786], ["O", 0.9939, 0.0597, 0.9085], ["O", 0.01, 0.5222, 0.8954], ["Nb", 0.2271, 0.9909, 0.7472], ["O", 0.9883, 0.2173, 0.6114], ["O", 0.494, 0.0126, 0.8902], ["Tm", 0.3758, 0.2611, 0.7587], ["O", 0.2241, 0.3356, 0.9084], ["Nb", 0.8086, 0.4979, 0.675], ["O", 0.2429, 0.2137, 0.4695], ["Nb", 0.6498, 0.4078, 0.5083], ["O", 0.9805, 0.2565, 0.8694], ["O", 0.2727, 0.7358, 0.4722], ["O", 0.9557, 0.5586, 0.6962], ["O", 0.2572, 0.1101, 0.7895], ["Nb", 0.8635, 0.1099, 0.8652], ["O", 0.4, 0.7161, 0.6519], ["Nb", 0.9304, 0.8908, 0.774], ["O", 0.3597, 0.3177, 0.6137], ["O", 0.7584, 0.7984, 0.5648], ["O", 0.463, 0.4358, 0.7615], ["O", 0.5287, 0.2155, 0.9594], ["Nb", 0.155, 0.6889, 0.5323], ["O", 0.2138, 0.0524, 0.5434], ["Nb", 0.5592, 0.5422, 0.7341], ["O", 0.3495, 0.9484, 0.6571], ["O", 0.3175, 0.3185, 0.8226], ["Nb", 0.0501, 0.602, 0.6444], ["O", 0.424, 0.968, 0.4629], ["O", 0.0836, 0.9375, 0.614], ["O", 0.6058, 0.8995, 0.6681], ["Nb", 0.355, 0.1717, 0.6589], ["O", 0.3813, 0.3768, 0.4374], ["O", 0.1343, 0.7564, 0.6692], ["O", 0.9554, 0.6193, 0.538], ["Nb", 0.3628, 0.3593, 0.8752], ["O", 0.6344, 0.1525, 0.7266], ["O", 0.3539, 0.8729, 0.7416], ["Tm", 0.3762, 0.8411, 0.9048], ["O", 0.7698, 0.3283, 0.6564], ["O", 0.9276, 0.9795, 0.8328], ["O", 0.1372, 0.1366, 0.977], ["Nb", 0.102, 0.6424, 0.9199], ["O", 0.6813, 0.0269, 0.9631], ["Nb", 0.3588, 0.4668, 0.645], ["O", 0.7084, 0.4711, 0.8694], ["O", 0.7225, 0.2951, 0.4705], ["Tm", 0.8565, 0.4046, 0.906], ["O", 0.4992, 0.1485, 0.7994], ["Tm", 0.6874, 0.0975, 0.6652], ["O", 0.8575, 0.771, 0.8079], ["Nb", 0.6665, 0.0871, 0.7782], ["O", 0.6934, 0.564, 0.5347], ["O", 0.0708, 0.8107, 0.5085], ["O", 0.8484, 0.9634, 0.6565], ["O", 0.3623, 0.9273, 0.8313], ["Tm", 0.2621, 0.9217, 0.4945], ["O", 0.1372, 0.2843, 0.5439], ["Nb", 0.8043, 0.6892, 0.5248], ["O", 0.2097, 0.5469, 0.9571], ["O", 0.6289, 0.6227, 0.989], ["O", 0.2159, 0.1413, 0.6262], ["O", 0.8648, 0.8777, 0.988], ["Nb", 0.6061, 0.1151, 0.9196], ["O", 0.1815, 0.5154, 0.5197], ["Nb", 0.3756, 0.0908, 0.8417], ["O", 0.7452, 0.2097, 0.902], ["O", 0.9284, 0.7438, 0.6392], ["O", 0.1137, 0.6163, 0.4318], ["O", 0.3746, 0.3829, 0.9851], ["O", 0.2247, 0.7192, 0.8918], ["O", 0.107, 0.9977, 0.7035], ["O", 0.2844, 0.7963, 0.5505], ["O", 0.4727, 0.2292, 0.8803], ["Nb", 0.8365, 0.2847, 0.6017], ["O", 0.358, 0.5345, 0.5923], ["Nb", 0.0878, 0.1662, 0.499], ["O", 0.6143, 0.1136, 0.4376], ["O", 0.2339, 0.1144, 0.8766], ["Nb", 0.1003, 0.1928, 0.9078], ["O", 0.7641, 0.1685, 0.8194], ["O", 0.5117, 0.1395, 0.6442], ["O", 0.9237, 0.5021, 0.4638], ["Nb", 0.5986, 0.5945, 0.8555], ["O", 0.0342, 0.7136, 0.9685], ["O", 0.4903, 0.7394, 0.8592], ["O", 0.8298, 0.0196, 0.7572], ["O", 0.9809, 0.0941, 0.5403], ["O", 0.5114, 0.352, 0.5318], ["Nb", 0.4515, 0.8375, 0.6859], ["Nb", 0.0011, 0.8853, 0.6707], ["O", 0.4987, 0.5057, 0.6799], ["O", 0.8904, 0.8824, 0.4349], ["Nb", 0.0984, 0.0892, 0.586], ["Tm", 0.2544, 0.8122, 0.6167], ["O", 0.7959, 0.4583, 0.9635], ["O", 0.7204, 0.48, 0.7273], ["O", 0.6167, 0.9284, 0.7886], ["O", 0.0892, 0.0196, 0.4606], ["O", 0.4744, 0.7746, 0.9547], ["O", 0.811, 0.3598, 0.5484], ["O", 0.2831, 0.9549, 0.9528], ["O", 0.9943, 0.2891, 0.9506], ["O", 0.7509, 0.7351, 0.471], ["O", 0.5149, 0.7147, 0.7306], ["O", 0.9291, 0.4849, 0.6225], ["Tm", 0.4811, 0.7971, 0.7954], ["Tm", 0.9954, 0.4282, 0.5191], ["O", 0.9723, 0.774, 0.8933], ["O", 0.7557, 0.9775, 0.8862], ["O", 0.1271, 0.664, 0.5931], ["O", 0.1951, 0.5105, 0.6591], ["O", 0.5927, 0.6143, 0.7979], ["Nb", 0.841, 0.8254, 0.866], ["O", 0.4533, 0.5045, 0.8772], ["O", 0.5729, 0.4984, 0.464], ["O", 0.9851, 0.2716, 0.4755]]}, "structure_after_r2scan": {"lattice_angstrom": [[10.88, 0.0, 0.0], [0.0, 10.88, 0.0], [0.0, 0.0, 32.195]], "sites_fractional": [["Si", 0.9975, 0.9843, 0.4214], ["Si", 0.2789, 0.2776, 0.4218], ["Si", 0.0052, 0.5244, 0.4226], ["Si", 0.2272, 0.7191, 0.4215], ["Si", 0.5092, 0.022, 0.4229], ["Si", 0.7149, 0.2275, 0.4228], ["Si", 0.4905, 0.4747, 0.4205], ["Si", 0.7825, 0.7837, 0.4211], ["Si", 0.1197, 0.3756, 0.3841], ["Si", 0.3759, 0.1304, 0.3792], ["Si", 0.132, 0.873, 0.3796], ["Si", 0.3823, 0.6249, 0.3824], ["Si", 0.6246, 0.369, 0.3771], ["Si", 0.8782, 0.1308, 0.385], ["Si", 0.6236, 0.8792, 0.3833], ["Si", 0.8718, 0.6306, 0.379], ["Si", 0.0003, 0.251, 0.3396], ["Si", 0.2521, 0.0019, 0.3379], ["Si", 0.0017, 0.7509, 0.337], ["Si", 0.2496, 0.4994, 0.3398], ["Si", 0.4987, 0.249, 0.3355], ["Si", 0.7522, 0.003, 0.34], ["Si", 0.5032, 0.7521, 0.3393], ["Si", 0.7499, 0.5011, 0.3377], ["Si", 0.125, 0.125, 0.2957], ["Si", 0.375, 0.375, 0.2957], ["Si", 0.125, 0.625, 0.2957], ["Si", 0.375, 0.875, 0.2957], ["Si", 0.625, 0.125, 0.2957], ["Si", 0.875, 0.375, 0.2957], ["Si", 0.625, 0.625, 0.2957], ["Si", 0.875, 0.875, 0.2957], ["Si", 0.0, 0.0, 0.2534], ["Si", 0.25, 0.25, 0.2534], ["Si", 0.0, 0.5, 0.2534], ["Si", 0.25, 0.75, 0.2534], ["Si", 0.5, 0.0, 0.2534], ["Si", 0.75, 0.25, 0.2534], ["Si", 0.5, 0.5, 0.2534], ["Si", 0.75, 0.75, 0.2534], ["Si", 0.125, 0.375, 0.2112], ["Si", 0.375, 0.125, 0.2112], ["Si", 0.125, 0.875, 0.2112], ["Si", 0.375, 0.625, 0.2112], ["Si", 0.625, 0.375, 0.2112], ["Si", 0.875, 0.125, 0.2112], ["Si", 0.625, 0.875, 0.2112], ["Si", 0.875, 0.625, 0.2112], ["Si", 0.0, 0.25, 0.169], ["Si", 0.25, 0.0, 0.169], ["Si", 0.0, 0.75, 0.169], ["Si", 0.25, 0.5, 0.169], ["Si", 0.5, 0.25, 0.169], ["Si", 0.75, 0.0, 0.169], ["Si", 0.5, 0.75, 0.169], ["Si", 0.75, 0.5, 0.169], ["Si", 0.125, 0.125, 0.1267], ["Si", 0.375, 0.375, 0.1267], ["Si", 0.125, 0.625, 0.1267], ["Si", 0.375, 0.875, 0.1267], ["Si", 0.625, 0.125, 0.1267], ["Si", 0.875, 0.375, 0.1267], ["Si", 0.625, 0.625, 0.1267], ["Si", 0.875, 0.875, 0.1267], ["Si", 0.0001, 0.0032, 0.084], ["Si", 0.2508, 0.2468, 0.084], ["Si", 0.0013, 0.4985, 0.0838], ["Si", 0.2493, 0.7522, 0.0824], ["Si", 0.4984, 0.9999, 0.0832], ["Si", 0.7518, 0.249, 0.083], ["Si", 0.4983, 0.5011, 0.0852], ["Si", 0.7494, 0.749, 0.0863], ["Si", 0.128, 0.3726, 0.0409], ["Si", 0.3714, 0.1214, 0.0392], ["Si", 0.1248, 0.8836, 0.0402], ["Si", 0.377, 0.6248, 0.041], ["Si", 0.6241, 0.377, 0.0433], ["Si", 0.8775, 0.1252, 0.0383], ["Si", 0.6217, 0.867, 0.0433], ["Si", 0.8728, 0.6254, 0.0441], ["Si", 0.0309, 0.2281, 0.9972], ["Si", 0.2367, 0.0124, 0.9926], ["Si", 0.9709, 0.777, 0.0048], ["Si", 0.2719, 0.4798, 0.9999], ["Si", 0.4762, 0.2764, 0.0027], ["Si", 0.7635, 0.9718, 0.0029], ["Si", 0.5276, 0.7204, 0.9986], ["Si", 0.7344, 0.5161, 0.0021], ["Tm", 0.3339, 0.3937, 0.5489], ["O", 0.1159, 0.9035, 0.7748], ["O", 0.9555, 0.7908, 0.72], ["O", 0.7466, 0.0839, 0.6006], ["Tm", 0.7707, 0.7739, 0.6229], ["O", 0.745, 0.5793, 0.6372], ["O", 0.3274, 0.1081, 0.7092], ["O", 0.3905, 0.3145, 0.688], ["O", 0.7383, 0.6938, 0.8745], ["O", 0.0127, 0.0433, 0.9021], ["O", 0.0124, 0.5133, 0.8952], ["Nb", 0.2438, 0.9808, 0.7426], ["O", 0.0038, 0.1749, 0.6236], ["O", 0.5046, 0.0031, 0.8904], ["Tm", 0.4189, 0.2353, 0.7543], ["O", 0.221, 0.3289, 0.9012], ["Nb", 0.8341, 0.4593, 0.6616], ["O", 0.2386, 0.2164, 0.4667], ["Nb", 0.6609, 0.4199, 0.5043], ["O", 0.985, 0.247, 0.8703], ["O", 0.2491, 0.7536, 0.4705], ["O", 0.9754, 0.5268, 0.6871], ["O", 0.2857, 0.0906, 0.7857], ["Nb", 0.8753, 0.0929, 0.8645], ["O", 0.4149, 0.6949, 0.6508], ["Nb", 0.9421, 0.8797, 0.7696], ["O", 0.3717, 0.3123, 0.6122], ["O", 0.7912, 0.7906, 0.5578], ["O", 0.5174, 0.4037, 0.7584], ["O", 0.5363, 0.2173, 0.9596], ["Nb", 0.1504, 0.6823, 0.5281], ["O", 0.1955, 0.0604, 0.538], ["Nb", 0.5966, 0.5272, 0.7332], ["O", 0.3715, 0.9278, 0.657], ["O", 0.3379, 0.3068, 0.8153], ["Nb", 0.0733, 0.5786, 0.6386], ["O", 0.4303, 0.9746, 0.4621], ["O", 0.0972, 0.9167, 0.6114], ["O", 0.6266, 0.87, 0.6645], ["Nb", 0.381, 0.1683, 0.6539], ["O", 0.3818, 0.3801, 0.4368], ["O", 0.1566, 0.7415, 0.6661], ["O", 0.9881, 0.6101, 0.5462], ["Nb", 0.3667, 0.3471, 0.8691], ["O", 0.6184, 0.1255, 0.7278], ["O", 0.3737, 0.8663, 0.7402], ["Tm", 0.3821, 0.8302, 0.9049], ["O", 0.7962, 0.2909, 0.6453], ["O", 0.9338, 0.9689, 0.8269], ["O", 0.1405, 0.1307, 0.9757], ["Nb", 0.108, 0.6305, 0.9201], ["O", 0.6854, 0.0209, 0.9618], ["Nb", 0.3871, 0.4655, 0.6451], ["O", 0.7106, 0.4522, 0.87], ["O", 0.7302, 0.3075, 0.4663], ["Tm", 0.8627, 0.3908, 0.9071], ["O", 0.519, 0.1273, 0.8027], ["Tm", 0.7097, 0.0616, 0.6684], ["O", 0.875, 0.7559, 0.8023], ["Nb", 0.6787, 0.0648, 0.7786], ["O", 0.7654, 0.5439, 0.5248], ["O", 0.0146, 0.7805, 0.5007], ["O", 0.8646, 0.9296, 0.655], ["O", 0.3723, 0.9084, 0.833], ["Tm", 0.2636, 0.9384, 0.4904], ["O", 0.141, 0.3073, 0.5415], ["Nb", 0.8605, 0.7048, 0.5153], ["O", 0.2088, 0.5355, 0.9583], ["O", 0.6331, 0.6182, 0.9872], ["O", 0.2558, 0.1129, 0.6168], ["O", 0.8667, 0.8733, 0.9864], ["Nb", 0.6079, 0.1134, 0.9207], ["O", 0.217, 0.5334, 0.5154], ["Nb", 0.3862, 0.0732, 0.8416], ["O", 0.7513, 0.1937, 0.8995], ["O", 0.9529, 0.7179, 0.6342], ["O", 0.1242, 0.6142, 0.4261], ["O", 0.376, 0.3772, 0.985], ["O", 0.2341, 0.7029, 0.892], ["O", 0.1165, 0.9808, 0.6991], ["O", 0.2585, 0.8145, 0.5463], ["O", 0.4754, 0.2198, 0.88], ["Nb", 0.8511, 0.2066, 0.5913], ["O", 0.3935, 0.5291, 0.5919], ["Nb", 0.0946, 0.1833, 0.5005], ["O", 0.6174, 0.1204, 0.4368], ["O", 0.2452, 0.1086, 0.8737], ["Nb", 0.1082, 0.1862, 0.908], ["O", 0.7802, 0.1516, 0.8161], ["O", 0.536, 0.1215, 0.6447], ["O", 0.9486, 0.5188, 0.469], ["Nb", 0.6095, 0.5795, 0.8545], ["O", 0.0343, 0.7137, 0.965], ["O", 0.5015, 0.7224, 0.8594], ["O", 0.8301, 0.9996, 0.7482], ["O", 0.971, 0.1247, 0.5496], ["O", 0.5252, 0.3658, 0.5318], ["Nb", 0.4718, 0.815, 0.6844], ["Nb", 0.0214, 0.8597, 0.6693], ["O", 0.5266, 0.5046, 0.68], ["O", 0.8858, 0.8891, 0.4321], ["Nb", 0.1082, 0.0763, 0.5906], ["Tm", 0.2722, 0.7992, 0.6139], ["O", 0.7977, 0.4504, 0.9633], ["O", 0.7504, 0.4689, 0.7164], ["O", 0.6377, 0.9065, 0.7933], ["O", 0.0776, 0.0242, 0.4637], ["O", 0.4786, 0.7716, 0.9555], ["O", 0.8059, 0.3218, 0.5507], ["O", 0.2853, 0.9528, 0.9506], ["O", 0.9953, 0.276, 0.9498], ["O", 0.7559, 0.7324, 0.4682], ["O", 0.5336, 0.7003, 0.7306], ["O", 0.9709, 0.4599, 0.6125], ["Tm", 0.493, 0.7807, 0.7953], ["Tm", 0.9708, 0.4252, 0.5274], ["O", 0.9878, 0.7628, 0.8871], ["O", 0.7781, 0.9589, 0.8851], ["O", 0.1665, 0.643, 0.5904], ["O", 0.2238, 0.4999, 0.659], ["O", 0.6101, 0.5997, 0.7968], ["Nb", 0.8547, 0.8094, 0.8607], ["O", 0.4584, 0.4885, 0.8727], ["O", 0.5724, 0.5089, 0.4624], ["O", 0.9767, 0.2746, 0.479]]}, "definitions": "The barrier for holes is the channel's valence edge less the insulator's, and that for electrons is the insulator's conduction edge less the channel's. By our own rule, the glass's valence edge passes over one filled level for every 20 anions, which in oxides usually puts it 0.2 to 0.7 eV under the highest, and with nitrogen can put it further. Its conduction edge passes over up to as many empty levels that are spread over fewer than ten atoms.", "notes_on_the_results": {"why_null": "Most of this design's stacks have no gap, so charge can cross their interfaces and pin the line-up. The mean barriers are left null, as are those of each stack with no gap."}, "run_times": ["r²SCAN and HSE06 on the channel's crystal in our DFT code (8 atoms): 26 s on 16 vCPUs (Intel Xeon).", "melt, quench and vibrations of the glass with PET-MAD, 6 runs (96 atoms): 932 to 2,801 s each on 4 vCPUs (AMD EPYC, Intel Xeon).", "r²SCAN relaxation of the glass in our DFT code, 6 runs (96 atoms): 214 to 690 s each on 16 vCPUs (AMD EPYC, Intel Xeon).", "levels of the glass in our DFT code, once with HSE06 and twice with dielectric-dependent PBE0, 6 runs (96 atoms): 228 to 681 s each on 16 vCPUs (AMD EPYC).", "melt and quench of the insulator on the channel with PET-MAD, 10 runs (213 atoms): 555 to 1,135 s each on 16 vCPUs (AMD EPYC, Intel Xeon).", "r²SCAN relaxation of the stack in our DFT code, 10 runs (213 atoms): 129 to 324 s each on 16 vCPUs (AMD EPYC, Intel Xeon)."]}